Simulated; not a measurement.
{"formula": "Ba2CdBiAs", "space_group": "Cmc2_1", "property": "Bader charges", "method": {"name": "r²SCAN+rVV10, with Bader's analysis of the density", "program": "our DFT code", "known_error": "In our tests on over 100 crystals, our DFT code's and VASP's mean charges of an element differed by 0.01 e in the median, and by about 0.3 e at most, in perchlorates, where our DFT code's match a calculation with all the electrons."}, "notes": ["Sites are numbered by element in the order of the structure's list, and are given only where an element's atoms differ by 0.05 e or more.", "A Bader charge is not an oxidation state: in a salt it's usually smaller, and in an alloy it also counts how the atoms share the space.", "Our own script averages the atoms' charges, and gives any maximum of the density on a bond between two like atoms of a non-metal or metalloid to those atoms.", "The values leave out spin–orbit coupling.", "The remaining notes are on the crystal's structure and ground state.", "The ground state's two gaps alone don't show whether spin–orbit coupling has inverted the bands.", "Without spin–orbit coupling, the gap in r²SCAN+rVV10 of a compound of Pb, Bi or Po can be far wider than the real one, as it is in PbTe and Bi₂Te₃.", "With spin–orbit coupling a gap in r²SCAN+rVV10 is usually too narrow, unless the bands are inverted, so it needn't be nearer the real one than the gap without."], "structure": {"cell": {"a": 4.777, "b": 17.613, "c": 8.475}, "sites": [["Ba", "4a", 0, 0.0364, 0], ["Ba", "4a", 0, 0.2206, 0.3726], ["Cd", "4a", 0, 0.4061, 0.1589], ["Bi", "4a", 0, 0.4272, 0.7957], ["As", "4a", 0, 0.1665, 0.7383]], "relaxed_in": "r²SCAN+rVV10", "starting_structure": "a calculated one, made by putting other elements into a structure from the Materials Project or the Crystallography Open Database and relaxing it with the learned potential PET-OMat"}, "values": {"mean_charges_e": {"Ba": 1.29, "Cd": 0.17, "Bi": -1.32, "As": -1.42}, "charges_of_unlike_sites_e": {"Ba1": 1.25, "Ba2": 1.32}, "mean_basin_volumes_Å3": {"Ba": 30.7, "Cd": 26.0, "Bi": 49.1, "As": 41.7}}, "ground_state": {"method": "r²SCAN+rVV10", "program": "our DFT code", "energy_above_hull_meV_per_atom": 3, "magnetic_order": "none"}, "run_times": {"this_property": ["Our DFT code, r²SCAN+rVV10 single point with Bader charges (10 atoms, 144 k-points): 81 s on 4 vCPUs (Intel Xeon)."]}}